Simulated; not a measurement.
{"formula": "BaLaAgSe3", "space_group": "Pnma", "property": "orbital make-up of the electronic states", "method": {"name": "r²SCAN+rVV10, with Löwdin's projections of the states", "program": "our DFT code", "known_error": "In our tests on 61 crystals, our DFT code and VASP agreed within 0.05 eV on a centre and 1 point on a share nine times in ten, but another choice of orbitals often changes a share by 10 to 60% of itself, and typically moves a centre by 0.1 eV, or by 0.3 for an early metal's d and 0.7 for a metal's p."}, "notes": ["Our DFT code projects the states on free atoms' orbitals, made orthogonal by Löwdin's method, and our own script averages over energy, so counts and shares are approximate.", "A shell's centre is the mean energy of the middle 80% of its filled states, over all its element's atoms, and its marks are the means around their 10% and 90% points. Its count includes its share of the bonds, so a formally empty shell has one too.", "Energies are from the valence-band top, and states are counted down to −12 eV, or −17 for Ba 5p, La 5d and Se 4p. A shell may have gaps between its marks, so its centre is a mean and needn't be a level. Weight in a distant band can pull a mark far out, and the centre too.", "The shares of the highest filled and the lowest empty state are means over any states that are degenerate with them. Those within 0.3 eV can differ, since a flatter band nearby can outweigh that state.", "The rest of the states lies in shells that aren't named, such as most elements' outer s, or in no orbital, as between the atoms. Most metals' empty p shells aren't projected on, so their neighbours' counts and shares take in part of that weight.", "The empty d shell of Ba is projected on for the shares, and not for the counts.", "The d shells of Ba and La are wide enough to take in part of the neighbours' states, so their weight in the filled states can be too high.", "The f shell of La is empty in the free atom, so its count is mixed in from other states, and its weight in the filled states depends much on the projection.", "r²SCAN puts the empty f levels of La too low, so their share of the lowest empty states can be too high.", "These states are calculated without spin–orbit coupling, which would split Ba 5p and Se 4p.", "The remaining notes are on the crystal's structure and ground state.", "r²SCAN+rVV10 puts Cu's and Ag's filled d levels too high, so such a compound's gap is typically 0.6 to 1.1 eV too narrow, and can close."], "structure": {"cell": {"a": 11.856, "b": 4.519, "c": 12.429}, "sites": [["Ag", "4c", 0.2461, 0.25, 0.2159], ["Ba", "4c", 0.3122, 0.25, 0.5029], ["La", "4c", 0.4896, 0.25, 0.8145], ["Se", "4c", 0.0386, 0.25, 0.1455], ["Se", "4c", 0.2233, 0.25, 0.815], ["Se", "4c", 0.3996, 0.25, 0.0595]], "relaxed_in": "r²SCAN+rVV10", "starting_structure": "a calculated one from the Open Quantum Materials Database"}, "values": {"filled_shells": {"Ag 4d": {"electrons_per_atom": 9.8, "centre_eV": -3.89, "lower_mark_eV": -4.6, "upper_mark_eV": -1.6}, "Ba 5p": {"electrons_per_atom": 6.0, "centre_eV": -12.81, "lower_mark_eV": -13.4, "upper_mark_eV": -11.8}, "La 5d": {"electrons_per_atom": 1.8, "centre_eV": null, "lower_mark_eV": null, "upper_mark_eV": -1.1}, "La 4f": {"electrons_per_atom": 0.2, "centre_eV": -1.3, "lower_mark_eV": -3.1, "upper_mark_eV": -0.4}, "Se 4p": {"electrons_per_atom": 5.0, "centre_eV": -2.16, "lower_mark_eV": -4.3, "upper_mark_eV": -0.7}}, "shares_within_0.3_eV_of_the_valence_band_top_percent": {"Se 4p": 73, "Ag 4d": 14, "Ba 5d": 4, "La 5d": 3, "La 4f": 3, "the rest": 3}, "shares_within_0.3_eV_of_the_conduction_band_bottom_percent": {"La 5d": 48, "Ba 5d": 32, "Se 4p": 6, "La 4f": 6, "Ag 4d": 2, "the rest": 6}, "shares_of_the_highest_filled_state_percent": {"Se 4p": 77, "Ag 4d": 12, "Ba 5d": 4, "La 5d": 3, "La 4f": 2, "the rest": 3}, "shares_of_the_lowest_empty_state_percent": {"La 5d": 44, "Ba 5d": 37, "Se 4p": 7, "Ag 4d": 3, "La 4f": 2, "the rest": 7}}, "ground_state": {"method": "r²SCAN+rVV10", "program": "our DFT code", "energy_above_hull_meV_per_atom": 26, "magnetic_order": "none"}, "notes_on_the_results": {"notes": ["Part of La 5d lies far down, among the s bands, which pull its lower mark down to −11.0 eV, and can pull its centre too, which comes out at −3.17 eV, so neither is given as a value.", "The highest energy at which Ba 5p holds most of the states is −12.52 eV, with no empty range between that and the next filled states.", "The remaining notes are on the crystal's structure and ground state.", "The crystal lies 26 meV per atom above another structure of this formula, one built by analogy with a form of BaYAgSe₃, in space group Cmcm."]}, "run_times": {"this_property": ["Our DFT code, r²SCAN+rVV10 single point with density of states, 2 runs (24 atoms, 54 k-points, 300-point k-mesh for the density of states): 57 s to 2.1 min each on 16 vCPUs.", "Of these, the runs added for the analysis of the shells (methods run: r²SCAN+rVV10) used 15 vCPU-minutes.", "Of these, the runs added for the analysis of the band edges (methods run: r²SCAN+rVV10) used 34 vCPU-minutes.", "A calculation may also rest on runs that weren't added for it."]}}